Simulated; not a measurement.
{"formula": "Ti4NbBi4", "space_group": "I4/m", "property": "magnetic moments under pressure", "method": {"name": "r²SCAN, from cells of slightly less and more volume with the shape and atoms relaxed, at 0 K", "program": "dft", "known_error": "In our tests of r²SCAN on three strongly magnetic metals, the net moment's fall with pressure was within 12% of the measured one in two of them, but three times too small in YFe₂, and in 29 crystals whose d ln m/d ln V was 1 or more, another meta-GGA found no magnetic order in half, and typically differed by a factor of two in the rest."}, "notes": ["The values leave out spin–orbit coupling."], "caution": "The crystal's structure or ground state is in some doubt; see the notes after the results.", "structure": {"cell": {"a": 10.678, "c": 3.69}, "sites": [["Ti", "8h", 0.3189, 0.3899, 0], ["Nb", "2a", 0, 0, 0], ["Bi", "8h", 0.0668, 0.2856, 0]], "relaxed_in": "r²SCAN", "starting_structure": "a calculated one, made by putting other elements into a structure from the Materials Project or the Crystallography Open Database and relaxing it with the learned potential PET-OMat"}, "values": {"log_moment_slope_with_log_volume": 3.49, "hydrostatic_bulk_modulus_GPa": 60.5}, "ground_state": {"method": "r²SCAN", "program": "dft", "energy_above_hull_meV_per_atom": 0, "magnetic_order": "ferromagnetic", "kind_of_order_is_decided_in_this_method": false}, "notes_on_the_results": {"notes": ["With 2% less and more volume (steps of 0.02 in ln V), and the shape and atoms relaxed, in the same magnetic order, the pressure changes by +1.26 and −1.16 GPa, which is a bulk modulus of 60.5 GPa. Each 1% of volume changes a by 0.35% and c by 0.31%.", "The integral of the spin density's size, which is 0.29 μB per atom, changes by −8.18% when squeezed and by +5.77% when stretched, so d ln m/d ln V is 3.49. The net moment changes by −0.127 and +0.081 μB per formula unit.", "The remaining notes are on the crystal's structure and ground state.", "The magnetic order is undecided, since the lowest states are too close to rank with confidence. DFT often gives a metal weak moments that the real one lacks, so this one's may not be real."]}, "run_times": {"this_property": ["r²SCAN relaxation in a fixed cell, 5 runs (9 atoms, 648 k-points, spin-polarised): from 28 s (2 steps) to 47 s (4 steps) on 16 vCPUs (AMD EPYC), summing to 2.8 min."]}}